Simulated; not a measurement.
{"property": "core-level binding energies and their shifts (XPS)", "surface": "TiN(111), with a full layer of O in the places of the next N, and H on one O in three", "species": "H (hydrogen atom), after a reaction on the surface. It has become H2 (with H from the slab, with no bond to the surface). Within the slab 1 O–H bond opened.", "structure_from": "r²SCAN+rVV10 in our DFT code relaxed it, after a search with a learned potential. That search was for the whole adsorbate and met this product on the way, so other products may lie lower, and the barrier to it wasn't calculated. In that functional it lies at -2.60 eV from the clean slab and the free adsorbate.", "series": ["Core levels of the products of the adsorption of single atoms on TiN(111), with a full layer of O in the places of the next N, and H on one O in three, changing the element", "Core levels of the products of the adsorption of H on the metals, nitrides and oxides that meet in selective deposition, changing the surface", "Core levels of the products of the adsorption of H on TiN(111), changing how the surface is ended"], "slab": "The slab was cut from the bulk crystal, with 7 atomic layers, of which 4 are Ti. The lowest 3 are held at the bulk's places. A held layer of O covers its back. Here its cell has 48 Ti, 36 N, 24 O and 5 H in all, on 0.93 nm², which makes 1.08 of the added species per nm². The full, ordered layer is an idealised ending.", "definition": "A binding energy is the energy that takes one electron out of that atom's core shell, with the other electrons relaxed and the nuclei held, as in the main line of an X-ray photoelectron spectrum (XPS). It counts from the Fermi level. For a shift from a gas, the clean face's work function is added. A shift is this line less the other, so that a positive one is a higher binding energy. Its initial-state part is the change in the depth of the shell's Kohn–Sham level without a hole, and its final-state part is the rest, which is negative where the hole is better screened. Satellites, multiplets and vibrations are left out.", "method": "Plane-wave PAW DFT in VASP 6.6.1, in r²SCAN, RPBE and PBEsol, all on that one structure, with a cutoff of 450 eV, real-space projectors, Gaussian smearing of 0.15 eV, a shifted 3×3 mesh, and the Coulomb kernel cut off across the vacuum. The PAW files are Ti_sv, N_GW, O and H. Each energy is the difference of two self-consistent total energies, with and without the hole (ΔSCF). The hole is spherical and has no spin, and the rest of the core is frozen. The runs have no spin. The electron goes to the Fermi level. Our own classical correction, for a charge and its mirror image with the calculated dipole, takes out the repulsion of the hole's periodic images. Charges are Bader's, from critic2, and count the hole's own. They're only a rough guide to a shift, since a hole makes its atom's basin swell, and the border between two atoms of one element moves easily. So a species' gain of Bader electrons overstates what the hole draws from the slab, most of all where its atom is bonded to the surface. A bond here is a distance within about 0.4 Å of the sum of two covalent radii.", "scale": "The calculation gives only differences, so each functional is made to match one measured line of each element, which no shift depends on: O 1s at 539.9 eV in H2O gas (as given by Ozaki et al., 2016); N 1s at 405.52 eV in NH3 gas (as given by Jana and Herbert, 2023); Ti 2p3/2 at 453.8 eV from the Fermi level in titanium (as given by the X-Ray Data Booklet).", "known_errors": "Our lab check was on faces of metals, clean and with atoms or small molecules. r²SCAN missed 19 measured shifts of the substrate's own top atoms by 0.07 eV on average, or 20% of their mean size (RPBE by 0.06 eV and PBEsol by 0.06 eV), and by 0.1 at most, and had the right sign in 15 of the 15 of 0.2 eV or more. It missed 34 binding energies by 0.20 eV on average, or 0.05% (RPBE by 0.26 eV and PBEsol by 0.27 eV), and by 0.7 at most. In a change of those from one species or surface to another it missed by 0.29 eV, or 23% of the changes' mean size. That met our own marks. It had no case like this one, with such a species on this sort of substrate, so these values' errors may be larger. The scale of Ti is set in a metallic crystal, and carries over to other materials less well. On such scales r²SCAN's binding energies of gases were off from measurements by -0.1 to +0.1 eV for Sn, -1.2 to -0.3 eV for Ti, -1.1 to -0.3 eV for Cr, +0.3 to +0.4 eV for Fe and +0.2 to +0.9 eV for Co (at most 0.3%), and no other element was tested. A distance between such a line and another element's has that error too, and shifts between like compounds should be surer. On the molecules by which we chose the PAW files, r²SCAN's shifts differed on average from those of all-electron PySCF, whose whole core relaxes, by 0.03 eV for O (2%; 8 molecules; 0.05 eV in the final-state part alone), 0.04 eV for N (1%; 8 molecules; 0.02 eV in the final-state part alone) and 0.09 eV for Ti (3%; 3 molecules; 0.10 eV in the final-state part alone). In tests on Al, Cu or Ru, a line moved by 0.02 eV on average and 0.07 at most with the holes twice as far apart, at the same coverage (6 holes, in PBEsol); by 0.01 eV on average and 0.02 at most with a finer k-mesh (6 holes, in PBEsol); by 0.04 eV on average and 0.14 at most with a cutoff of 600 eV and exact projectors (6 holes, in r²SCAN). At the top of a tall species the holes' distance moved one by 0.11 eV. No thicker slab of a metal was tested. No shift of a surface species from a free molecule was checked against measurements, and such a one also has the error of the face's vacuum level. The lines are for this coverage, and include the field of the species in the other cells. In three PBEsol tests outside metals, a quarter of the coverage moved a line by 0.14 to 0.37 eV, or 14 to 27% of the species' change to the vacuum level. A line also depends on its structure: bonds 0.02 Å shorter moved one molecule's Hf 4f by 0.22 eV.", "substrate": {"about": "Its own lines are of a hole in a supercell of 128 atoms of the bulk crystal, at the slab's calculated lattice. The scales' crystals have lattices of their own, so even a pure metal's line can differ a little from the one that sets its scale.", "binding_energy_eV": {"Ti 2p3/2": {"r²SCAN": 454.73, "RPBE": 454.75, "PBEsol": 454.76}, "N 1s": {"r²SCAN": 397.22, "RPBE": 397.22, "PBEsol": 397.43}}, "clean_face's_work_function_eV": {"r²SCAN": 3.48, "RPBE": 3.35, "PBEsol": 3.56}, "work_function_with_the_species_in_r²SCAN_eV": 4.07}, "lines": [{"line": "O 1s", "atom": "O1", "which_is": "surface O bonded to 3 Ti", "atoms_like_it_with_itself": 1, "bond_lengths_ang": {"Ti": [1.96, 1.96, 1.97]}, "height_over_the_clean_face's_outermost_heavy_atom_ang": -0.1, "binding_energy_eV": {"r²SCAN": 530.09, "RPBE": 529.98, "PBEsol": 530.17}, "in_r²SCAN": {"bader_charge_without_and_with_the_hole_e": [-1.19, -0.79], "correction_for_the_hole's_images_already_included_eV": 0.0}}], "clean_face's_top_atoms'_binding_energies_in_r²SCAN_eV": ["O bonded to H and 3 Ti, 0.0 Å deep: 532.67", "O bonded to 3 Ti, 0.1 Å deep: 530.14"], "structure": {"about": "In Å, with z along the outward normal. The atoms with lines are numbered, and the rest of the species and the slab's nearest atoms follow.", "cell_ang": [[10.347, 0.0, 0.0], [-5.174, 8.961, 0.0], [0.0, 0.0, 23.0]], "atoms": ["O1 0.00 0.00 0.00", "Ti 0.88 -1.49 -0.92", "Ti -1.73 0.01 -0.92", "Ti 0.87 1.51 -0.92", "H -0.02 -0.12 2.57", "N -0.86 -1.48 -2.19", "N 1.72 0.01 -2.19", "N -0.85 1.49 -2.19", "O -2.58 -1.48 0.01", "O 0.01 -2.98 0.01", "O -2.59 1.49 0.01", "O 2.59 -1.50 0.01", "O 0.01 2.99 0.01", "O 2.59 1.50 0.01", "H -0.02 -0.14 3.32", "Ti 0.00 0.01 -3.40", "Ti -1.68 -2.91 -1.00", "Ti 3.38 0.01 -1.01", "Ti -1.68 2.93 -1.01"]}, "run_times": ["the ground state of a slab in VASP, in PBEsol and then RPBE and then r²SCAN (113 atoms): 2,384 s on 16 vCPUs (Intel Xeon).", "a core hole of a slab in VASP, in PBEsol and then RPBE and then r²SCAN (113 atoms): 3,555 s on 16 vCPUs (AMD EPYC)."]}